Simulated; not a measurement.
{"material": "Pd₃P on Si(111)", "family": "metallic compounds on silicon and germanium", "design": {"semiconductor": "Si", "face": "(111)", "contact": "Pd3P"}, "name": "Pd₃P on Si(111)", "semiconductor": "Si", "semiconductor_face": "(111)", "contact": "Pd3P", "contact_structure": "relaxed from COD 1539070", "contact_space_group": "Pnma", "spin": "none, so any magnetic order is left out", "terminating_element": null, "segregated_element": null, "method": "Periodic cells of alternating semiconductor and contact, each with two interfaces and its own orientation of the contact, which takes the strain. The learned potential PET-MAD chose each cell's endings and arrangement. Our DFT code then relaxed all but the semiconductor's middle in r²SCAN (PAW, 480 eV). A barrier joins r²SCAN's Fermi level to the bulk's HSE06 band edges through the electrostatic potential in that middle, with spin–orbit coupling in the valence edge. It and the interface energy are means of the cell's two interfaces. The interface energy is against the bulk semiconductor and the strained contact, whose strain energy is the learned potential's, at the chemical potentials given, which are in the middle of any range that is left free, and against the pure element for any added atoms. That with no reservoir has each cell at the potentials that favour it least, of those that the two crystals allow. A relaxation has settled once its forces are under 0.12 eV/Å and the next step promises under 0.03 eV, or once they are under 0.35 eV/Å and two steps have gained under 0.03 eV.", "check_against_measurements": {"summary": "This method failed its comparison with measurements on such contacts. Against published barriers of 12 compound contacts on Si and Ge, half of them sputtered nitrides and most with one reading, it was 0.30 eV off (root mean square). The difference between two contacts was 0.36 eV off, which is worse than the 0.26 eV of predicting none, and had the right sign in only 7 of 18 pairs that differ by 0.2 eV or more. Three of the nitrides, including the worst miss, had an amorphous layer at the interface, which the calculation lacks, but it fails without them too. SiGe and interface energies are unchecked. So these values are this method's, and aren't known to be a real contact's.", "properties": {}}, "notes": ["every interface is clean and at 0 K; the search lets the outer 3 to 4 Å of each crystal mix, which for a reactive metal can take up most or all of the contact, as that may be only 11 Å thick", "the search is short and can miss the lowest arrangement, and the barriers have no image lowering or band bending", "the k-mesh is shifted to leave out the zone's centre, so states at a band's very edge aren't sampled; a negative barrier means that the Fermi level lies in the band, and its size is rough", "VASP supplied the band edges' small steps from the k-mesh to the true extrema, and the spin–orbit shift"], "caution": "Some of these results are doubtful; see the notes after them.", "electron_barrier_eV": 0.64, "hole_barrier_eV": 0.48, "hse06_band_gap_eV": 1.12, "interface_energy_J_per_m2": -0.05, "interface_energy_with_no_reservoir_J_per_m2": 0.41, "values_are": "means over the cells", "cells_without_a_result": 0, "barrier_standard_error_eV": 0.14, "barrier_standard_error_is": "from the 0.14 eV by which such a contact's cells usually scatter", "chemical_potentials_against_the_elements_eV": {"Si": 0.0, "Pd": -0.35, "P": -1.04}, "cells": [{"contact_face": "(010)", "contact_strains_percent": [-4.1, -4.3], "area_angstrom2": 115.3, "formula": "P32Pd115Si127", "electron_barrier_eV": 0.64, "hole_barrier_eV": 0.48, "interface_energy_J_per_m2": -0.05, "rough_electron_barriers_at_the_semiconductors_upper_and_lower_faces_from_the_field_in_its_middle_eV": [0.58, 0.7], "depth_of_the_deepest_atom_whose_bonding_differs_from_the_bulks_angstrom": 4.0, "k_mesh": [4, 4, 1], "largest_force_eV_per_angstrom": 0.057, "relaxation_settled": true, "thickest_mixed_layer_angstrom": 2.1, "contact_atoms": 147, "contact_atoms_over_3.6_angstrom_from_the_semiconductors": 89, "structure_from_the_learned_potential": {"lattice_angstrom": [[11.539, 0.0, 0.0], [-5.77, 9.993, 0.0], [7.322, -3.081, 40.085]], "species": ["P", "P", "P", "P", "P", "P", "Pd", "P", "P", "Pd", "Pd", "Pd", "Pd", "Pd", "Pd", "Pd", "Pd", "Pd", "Pd", "Pd", "Pd", "Pd", "Si", "Pd", "Si", "Si", "Si", "Si", "Si", "Si", "Si", "Si", "Pd", "Pd", "Si", "Pd", "Pd", "Pd", "Pd", "Pd", "Pd", "Pd", "Pd", "Si", "Si", "Si", "Si", "Si", "Si", "Si", "Si", "Si", "Si", "Si", "Si", "Si", "Si", "Si", "Si", "Si", "Si", "Si", "Si", "Si", "Si", "Si", "Si", "Si", "Si", "Si", "Si", "Si", "Si", "Si", "Si", "Si", "Si", "Si", "Si", "Si", "Si", "Si", "Si", "Si", "Si", "Si", "Si", "Si", "Si", "Si", "Si", "Si", "Si", "Si", "Si", "Si", "Si", "Si", "Si", "Si", "Si", "Si", "Si", "Si", "Si", "Si", "Si", "Si", "Si", "Si", "Si", "Si", "Si", "Si", "Si", "Si", "Si", "Si", "Si", "Si", "Si", "Si", "Si", "Si", "Si", "Si", "Si", "Si", "Si", "Si", "Si", "Si", "Si", "Si", "Si", "Si", "Si", "Si", "Si", "Si", "Si", "Si", "Si", "Si", "Si", "Si", "Si", "Si", "Si", "Si", "Si", "Pd", "Pd", "Pd", "Pd", "Pd", "Si", "Pd", "Si", "Si", "Pd", "Si", "Pd", "Si", "Si", "Si", "Si", "Si", "Pd", "Pd", "Pd", "Pd", "Pd", "Pd", "Pd", "Pd", "Pd", "Pd", "Pd", "Pd", "Pd", "P", "Pd", "Pd", "P", "Pd", "P", "Pd", "P", "P", "P", "Pd", "P", "P", "Pd", "Pd", "Pd", "Pd", "Pd", "Pd", "Pd", "Pd", "Pd", "Pd", "Pd", "Pd", "Pd", "Pd", "Pd", "Pd", "Pd", "Pd", "Pd", "Pd", "Pd", "Pd", "Pd", "Pd", "P", "P", "P", "P", "P", "P", "P", "P", "Pd", "Pd", "Pd", "Pd", "Pd", "Pd", "Pd", "Pd", "Pd", "Pd", "Pd", "Pd", "Pd", "Pd", "Pd", "Pd", "Pd", "Pd", "Pd", "Pd", "Pd", "Pd", "Pd", "Pd", "P", "P", "P", "P", "P", "P", "P", "P", "Pd", "Pd", "Pd", "Pd", "Pd", "Pd", "Pd", "Pd", "Pd", "Pd", "Pd", "Pd", "Pd", "Pd", "Pd", "Pd"], "cartesian_positions_angstrom": [[5.354, 6.619, -14.446], [1.667, 4.063, -14.411], [1.975, 7.746, -14.287], [8.457, 1.508, -14.399], [4.953, 2.766, -14.337], [-1.572, 8.625, -14.263], [10.31, 0.105, -14.316], [1.014, 0.485, -14.15], [-2.037, 5.364, -14.031], [5.418, 0.551, -14.054], [-4.439, 8.172, -13.957], [-1.51, 3.054, -13.741], [7.183, 5.153, -14.19], [3.557, 3.98, -12.942], [6.932, 2.606, -12.908], [2.228, 9.777, -12.846], [0.094, 7.928, -12.734], [1.129, 2.345, -12.778], [0.36, 4.989, -12.665], [3.015, 0.036, -12.569], [5.507, 6.802, -12.165], [2.63, 6.723, -12.097], [-1.571, 6.282, -11.959], [5.843, 9.875, -11.841], [-3.944, 8.266, -11.454], [6.785, 4.739, -11.804], [-1.037, 2.609, -11.407], [2.995, 2.261, -11.269], [3.867, 8.617, -11.345], [6.974, 1.17, -10.983], [0.662, 6.526, -10.673], [4.635, 0.629, -10.642], [5.242, 3.266, -10.664], [-3.437, 6.203, -10.517], [4.168, 5.574, -10.523], [2.058, 4.344, -10.504], [-1.562, 8.307, -10.458], [9.37, 0.75, -10.233], [1.531, 8.801, -10.325], [-0.88, 4.649, -10.142], [8.235, 3.248, -10.484], [0.869, 1.822, -9.988], [5.803, 7.966, -9.776], [0.001, 0.039, -8.404], [3.949, 0.029, -8.355], [0.04, 6.635, -8.311], [5.758, 3.298, -8.319], [9.505, 3.337, -8.32], [3.958, 6.544, -8.288], [1.9, 3.398, -8.281], [1.982, 9.955, -8.239], [-3.828, 6.695, -8.18], [1.974, 1.108, -7.572], [2.01, 7.7, -7.531], [-1.866, 7.805, -7.515], [9.654, 1.119, -7.479], [7.63, 4.453, -7.465], [-0.053, 4.417, -7.473], [3.874, 4.368, -7.418], [5.841, 1.103, -7.449], [5.795, 7.776, -7.399], [7.693, 4.442, -5.104], [5.77, 7.773, -5.104], [9.616, 1.11, -5.104], [0.0, 4.442, -5.104], [-1.923, 7.773, -5.104], [1.923, 1.11, -5.104], [3.846, 4.442, -5.104], [1.923, 7.773, -5.104], [5.77, 1.11, -5.104], [-1.923, 5.552, -4.318], [-3.846, 8.883, -4.318], [0.0, 2.221, -4.318], [1.923, 5.552, -4.318], [0.0, 8.883, -4.318], [3.846, 2.221, -4.318], [5.77, 5.552, -4.318], [3.846, 8.883, -4.318], [7.693, 2.221, -4.318], [-1.923, 5.552, -1.963], [-3.846, 8.883, -1.963], [0.0, 2.221, -1.963], [1.923, 5.552, -1.963], [0.0, 8.883, -1.963], [3.846, 2.221, -1.963], [5.77, 5.552, -1.963], [3.846, 8.883, -1.963], [7.693, 2.221, -1.963], [0.0, 6.662, -1.178], [-1.923, 9.993, -1.178], [1.923, 3.331, -1.178], [3.846, 6.662, -1.178], [1.923, 9.993, -1.178], [5.77, 3.331, -1.178], [-3.846, 6.662, -1.178], [0.0, 0.0, -1.178], [-1.923, 3.331, -1.178], [0.0, 6.662, 1.178], [-1.923, 9.993, 1.178], [1.923, 3.331, 1.178], [3.846, 6.662, 1.178], [1.923, 9.993, 1.178], [5.77, 3.331, 1.178], [-3.846, 6.662, 1.178], [5.77, 9.993, 1.178], [-1.923, 3.331, 1.178], [1.923, 7.773, 1.963], [5.77, 1.11, 1.963], [3.846, 4.442, 1.963], [5.77, 7.773, 1.963], [9.616, 1.11, 1.963], [7.693, 4.442, 1.963], [-1.923, 7.773, 1.963], [1.923, 1.11, 1.963], [0.0, 4.442, 1.963], [1.923, 7.773, 4.318], [5.77, 1.11, 4.318], [3.846, 4.442, 4.318], [5.77, 7.773, 4.318], [9.616, 1.11, 4.318], [7.693, 4.442, 4.318], [-1.923, 7.773, 4.318], [1.923, 1.11, 4.318], [0.0, 4.442, 4.318], [3.846, 8.883, 5.104], [7.693, 2.221, 5.104], [5.77, 5.552, 5.104], [-3.846, 8.883, 5.104], [0.0, 2.221, 5.104], [-1.923, 5.552, 5.104], [0.0, 8.883, 5.104], [3.846, 2.221, 5.104], [1.923, 5.552, 5.104], [-0.006, 2.208, 7.423], [3.8, 8.885, 7.431], [3.831, 2.249, 7.437], [5.791, 5.596, 7.464], [1.942, 5.644, 7.482], [-0.127, 8.963, 7.485], [-1.905, 5.553, 7.471], [-3.882, 8.84, 7.534], [7.712, 2.244, 7.501], [1.903, 3.38, 8.13], [11.474, -0.007, 8.209], [1.879, 9.984, 8.212], [-0.005, 6.727, 8.26], [-1.868, 3.336, 8.271], [3.699, 0.101, 8.378], [5.754, 3.313, 8.305], [3.901, 6.721, 8.361], [-3.746, 6.637, 8.454], [6.219, 5.262, 9.88], [0.876, 8.775, 10.062], [2.516, 5.505, 10.17], [7.0, 1.743, 10.092], [4.55, 3.017, 10.537], [1.921, 2.981, 10.413], [-2.728, 6.22, 10.703], [5.209, 9.97, 10.486], [5.081, 0.53, 10.707], [2.756, 0.549, 10.652], [-1.395, 3.206, 10.588], [4.586, 7.484, 10.602], [-0.339, 6.682, 10.632], [2.938, 8.973, 11.222], [-3.529, 8.252, 11.464], [4.387, 5.258, 11.564], [6.769, 3.69, 11.545], [9.25, 1.312, 11.681], [0.165, 4.632, 11.618], [0.398, 1.78, 11.751], [-1.206, 8.566, 12.051], [1.444, 7.092, 12.404], [6.069, 9.078, 12.568], [6.516, 6.217, 12.534], [8.909, 3.933, 12.572], [2.686, 3.688, 12.573], [7.011, 0.105, 12.577], [4.655, 1.457, 12.915], [3.474, 8.751, 13.688], [3.975, 5.688, 13.901], [8.003, 1.861, 13.851], [-3.254, 7.939, 13.964], [-0.874, 6.228, 13.931], [1.162, 5.03, 13.846], [6.524, 3.674, 13.962], [-0.163, 0.988, 14.063], [2.108, 1.135, 14.057], [-3.058, 5.619, 14.209], [5.355, 7.47, 14.215], [-1.827, 9.708, 14.26], [-0.304, 3.271, 14.176], [4.276, 3.334, 14.323], [1.205, 8.576, 14.312], [1.709, 6.606, 15.427], [4.461, 1.521, 15.698], [6.015, 9.192, 15.522], [8.924, 3.956, 15.636], [2.287, 3.72, 15.477], [-0.571, 8.506, 15.71], [6.641, 6.121, 15.57], [9.542, 1.179, 15.42], [4.923, 4.129, 16.525], [2.099, 9.161, 16.48], [-2.348, 6.582, 16.579], [0.585, 1.72, 16.548], [4.268, 7.158, 16.504], [7.086, 2.021, 16.38], [-2.99, 9.531, 16.574], [-0.082, 4.728, 16.586], [3.072, 2.114, 18.058], [0.264, 7.092, 18.076], [7.422, 4.554, 18.0], [4.546, 9.636, 18.011], [2.672, 5.198, 17.984], [5.548, 0.133, 18.063], [6.956, 7.697, 18.057], [9.893, 2.646, 18.068], [2.498, 7.482, 18.046], [5.356, 2.406, 18.022], [-4.751, 10.004, 18.052], [-1.87, 4.92, 18.092], [5.56, 5.906, 17.982], [8.409, 0.942, 17.92], [-1.674, 8.347, 18.049], [1.217, 3.449, 17.979], [4.325, 7.136, 19.481], [7.199, 2.128, 19.469], [-2.91, 9.622, 19.519], [-0.004, 4.634, 19.531], [4.943, 4.173, 19.432], [2.074, 9.218, 19.465], [-2.286, 6.672, 19.526], [0.626, 1.703, 19.535], [2.412, 3.626, 20.501], [-0.477, 8.618, 20.521], [6.703, 6.092, 20.52], [9.589, 1.127, 20.518], [1.766, 6.639, 20.505], [4.615, 1.595, 20.498], [6.041, 9.095, 20.537], [8.928, 4.116, 20.529], [3.531, 8.634, 21.948], [6.33, 3.608, 21.929], [2.082, 1.179, 22.032], [-0.798, 6.187, 21.968], [3.998, 5.516, 21.96], [6.84, 0.574, 22.002], [-3.283, 8.056, 21.986], [-0.374, 3.108, 22.005], [4.094, 3.196, 22.083], [1.296, 8.285, 22.069], [-3.039, 5.781, 22.059], [-0.157, 0.82, 21.987], [1.074, 4.876, 21.866], [-1.835, 9.817, 21.913], [5.405, 7.304, 21.972], [8.225, 2.353, 21.876], [1.76, 6.504, 23.442], [4.557, 1.436, 23.497], [5.869, 9.07, 23.499], [8.694, 3.986, 23.54], [2.226, 3.662, 23.483], [-0.558, 8.631, 23.478], [6.625, 6.007, 23.455], [9.514, 1.19, 23.405], [4.895, 3.954, 24.456], [2.166, 9.127, 24.483], [-2.358, 6.584, 24.445], [0.461, 1.637, 24.542], [4.339, 7.006, 24.558], [7.088, 1.966, 24.629], [-3.069, 9.545, 24.404], [-0.3, 4.668, 24.391]]}, "structure_relaxed_in_r2scan": {"lattice_angstrom": [[11.539, 0.0, 0.0], [-5.77, 9.993, 0.0], [7.292, -3.1, 40.1]], "species": ["P", "P", "P", "P", "P", "P", "Pd", "P", "P", "Pd", "Pd", "Pd", "Pd", "Pd", "Pd", "Pd", "Pd", "Pd", "Pd", "Pd", "Pd", "Pd", "Si", "Pd", "Si", "Si", "Si", "Si", "Si", "Si", "Si", "Si", "Pd", "Pd", "Si", "Pd", "Pd", "Pd", "Pd", "Pd", "Pd", "Pd", "Pd", "Si", "Si", "Si", "Si", "Si", "Si", "Si", "Si", "Si", "Si", "Si", "Si", "Si", "Si", "Si", "Si", "Si", "Si", "Si", "Si", "Si", "Si", "Si", "Si", "Si", "Si", "Si", "Si", "Si", "Si", "Si", "Si", "Si", "Si", "Si", "Si", "Si", "Si", "Si", "Si", "Si", "Si", "Si", "Si", "Si", "Si", "Si", "Si", "Si", "Si", "Si", "Si", "Si", "Si", "Si", "Si", "Si", "Si", "Si", "Si", "Si", "Si", "Si", "Si", "Si", "Si", "Si", "Si", "Si", "Si", "Si", "Si", "Si", "Si", "Si", "Si", "Si", "Si", "Si", "Si", "Si", "Si", "Si", "Si", "Si", "Si", "Si", "Si", "Si", "Si", "Si", "Si", "Si", "Si", "Si", "Si", "Si", "Si", "Si", "Si", "Si", "Si", "Si", "Si", "Si", "Si", "Si", "Si", "Pd", "Pd", "Pd", "Pd", "Pd", "Si", "Pd", "Si", "Si", "Pd", "Si", "Pd", "Si", "Si", "Si", "Si", "Si", "Pd", "Pd", "Pd", "Pd", "Pd", "Pd", "Pd", "Pd", "Pd", "Pd", "Pd", "Pd", "Pd", "P", "Pd", "Pd", "P", "Pd", "P", "Pd", "P", "P", "P", "Pd", "P", "P", "Pd", "Pd", "Pd", "Pd", "Pd", "Pd", "Pd", "Pd", "Pd", "Pd", "Pd", "Pd", "Pd", "Pd", "Pd", "Pd", "Pd", "Pd", "Pd", "Pd", "Pd", "Pd", "Pd", "Pd", "P", "P", "P", "P", "P", "P", "P", "P", "Pd", "Pd", "Pd", "Pd", "Pd", "Pd", "Pd", "Pd", "Pd", "Pd", "Pd", "Pd", "Pd", "Pd", "Pd", "Pd", "Pd", "Pd", "Pd", "Pd", "Pd", "Pd", "Pd", "Pd", "P", "P", "P", "P", "P", "P", "P", "P", "Pd", "Pd", "Pd", "Pd", "Pd", "Pd", "Pd", "Pd", "Pd", "Pd", "Pd", "Pd", "Pd", "Pd", "Pd", "Pd"], "cartesian_positions_angstrom": [[5.344, 6.614, -14.463], [1.629, 4.079, -14.441], [1.948, 7.744, -14.28], [8.517, 1.531, -14.468], [4.999, 2.856, -14.24], [-1.51, 8.674, -14.331], [10.309, 0.051, -14.348], [0.99, 0.48, -14.165], [-2.065, 5.396, -13.969], [5.419, 0.617, -14.033], [-4.502, 8.157, -13.932], [-1.494, 3.097, -13.724], [7.159, 5.184, -14.148], [3.515, 4.089, -12.923], [7.07, 2.65, -12.927], [2.186, 9.817, -12.952], [0.095, 7.95, -12.732], [1.135, 2.353, -12.834], [0.382, 5.024, -12.666], [2.994, 0.064, -12.616], [5.447, 6.739, -12.141], [2.6, 6.742, -12.031], [-1.558, 6.292, -11.909], [5.882, 9.881, -11.898], [-3.94, 8.287, -11.457], [6.761, 4.735, -11.724], [-1.012, 2.648, -11.42], [2.976, 2.265, -11.302], [3.859, 8.708, -11.452], [7.008, 1.175, -11.022], [0.629, 6.591, -10.622], [4.651, 0.653, -10.695], [5.235, 3.239, -10.661], [-3.449, 6.232, -10.499], [4.134, 5.519, -10.512], [2.024, 4.336, -10.507], [-1.603, 8.356, -10.491], [9.585, 0.747, -10.124], [1.608, 8.903, -10.378], [-0.896, 4.65, -10.129], [8.279, 3.211, -10.498], [0.843, 1.816, -10.006], [5.799, 8.061, -9.795], [0.015, 0.054, -8.329], [3.947, 0.012, -8.383], [0.044, 6.613, -8.263], [5.76, 3.296, -8.304], [9.499, 3.339, -8.292], [3.96, 6.528, -8.292], [1.911, 3.39, -8.287], [1.976, 9.925, -8.233], [-3.83, 6.681, -8.157], [1.995, 1.115, -7.564], [2.022, 7.677, -7.503], [-1.868, 7.792, -7.508], [9.637, 1.119, -7.475], [7.625, 4.451, -7.455], [-0.04, 4.389, -7.462], [3.876, 4.36, -7.413], [5.834, 1.09, -7.463], [5.797, 7.764, -7.413], [7.693, 4.442, -5.104], [5.77, 7.773, -5.104], [9.616, 1.11, -5.104], [0.0, 4.442, -5.104], [-1.923, 7.773, -5.104], [1.923, 1.11, -5.104], [3.846, 4.442, -5.104], [1.923, 7.773, -5.104], [5.77, 1.11, -5.104], [-1.923, 5.552, -4.318], [-3.846, 8.883, -4.318], [0.0, 2.221, -4.318], [1.923, 5.552, -4.318], [0.0, 8.883, -4.318], [3.846, 2.221, -4.318], [5.77, 5.552, -4.318], [3.846, 8.883, -4.318], [7.693, 2.221, -4.318], [-1.923, 5.552, -1.963], [-3.846, 8.883, -1.963], [0.0, 2.221, -1.963], [1.923, 5.552, -1.963], [0.0, 8.883, -1.963], [3.846, 2.221, -1.963], [5.77, 5.552, -1.963], [3.846, 8.883, -1.963], [7.693, 2.221, -1.963], [0.0, 6.662, -1.178], [-1.923, 9.993, -1.178], [1.923, 3.331, -1.178], [3.846, 6.662, -1.178], [1.923, 9.993, -1.178], [5.77, 3.331, -1.178], [-3.846, 6.662, -1.178], [0.0, 0.0, -1.178], [-1.923, 3.331, -1.178], [0.0, 6.662, 1.178], [-1.923, 9.993, 1.178], [1.923, 3.331, 1.178], [3.846, 6.662, 1.178], [1.923, 9.993, 1.178], [5.77, 3.331, 1.178], [-3.846, 6.662, 1.178], [5.77, 9.993, 1.178], [-1.923, 3.331, 1.178], [1.923, 7.773, 1.963], [5.77, 1.11, 1.963], [3.846, 4.442, 1.963], [5.77, 7.773, 1.963], [9.616, 1.11, 1.963], [7.693, 4.442, 1.963], [-1.923, 7.773, 1.963], [1.923, 1.11, 1.963], [0.0, 4.442, 1.963], [1.923, 7.773, 4.318], [5.77, 1.11, 4.318], [3.846, 4.442, 4.318], [5.77, 7.773, 4.318], [9.616, 1.11, 4.318], [7.693, 4.442, 4.318], [-1.923, 7.773, 4.318], [1.923, 1.11, 4.318], [0.0, 4.442, 4.318], [3.846, 8.883, 5.104], [7.693, 2.221, 5.104], [5.77, 5.552, 5.104], [-3.846, 8.883, 5.104], [0.0, 2.221, 5.104], [-1.923, 5.552, 5.104], [0.0, 8.883, 5.104], [3.846, 2.221, 5.104], [1.923, 5.552, 5.104], [-0.012, 2.226, 7.42], [3.798, 8.892, 7.435], [3.826, 2.258, 7.435], [5.791, 5.618, 7.479], [1.952, 5.66, 7.485], [-0.138, 8.975, 7.458], [-1.907, 5.56, 7.465], [-3.882, 8.852, 7.54], [7.697, 2.249, 7.506], [1.901, 3.39, 8.125], [11.472, 0.012, 8.209], [1.858, 9.975, 8.185], [-0.009, 6.739, 8.241], [-1.885, 3.338, 8.27], [3.703, 0.115, 8.382], [5.745, 3.337, 8.272], [3.891, 6.73, 8.359], [-3.735, 6.655, 8.441], [6.288, 5.238, 9.883], [0.907, 8.755, 10.082], [2.564, 5.445, 10.168], [7.036, 1.764, 10.058], [4.561, 3.019, 10.51], [1.92, 2.959, 10.394], [-2.722, 6.241, 10.697], [5.206, 9.997, 10.486], [5.118, 0.528, 10.696], [2.792, 0.556, 10.662], [-1.405, 3.182, 10.572], [4.597, 7.456, 10.592], [-0.322, 6.679, 10.605], [2.968, 8.988, 11.202], [-3.526, 8.249, 11.448], [4.422, 5.222, 11.559], [6.852, 3.664, 11.512], [9.255, 1.31, 11.713], [0.121, 4.638, 11.607], [0.411, 1.791, 11.758], [-1.209, 8.545, 12.045], [1.441, 7.087, 12.405], [6.084, 9.067, 12.526], [6.519, 6.194, 12.512], [8.943, 3.955, 12.587], [2.655, 3.662, 12.568], [7.009, 0.077, 12.579], [4.677, 1.475, 12.895], [3.475, 8.736, 13.662], [3.996, 5.658, 13.885], [7.987, 1.881, 13.865], [-3.282, 7.935, 13.991], [-0.877, 6.249, 14.002], [1.121, 5.026, 13.777], [6.496, 3.678, 13.911], [-0.147, 0.984, 14.029], [2.127, 1.142, 14.087], [-3.041, 5.62, 14.241], [5.362, 7.454, 14.161], [-1.836, 9.685, 14.169], [-0.307, 3.266, 14.212], [4.259, 3.304, 14.337], [1.251, 8.582, 14.356], [1.657, 6.576, 15.39], [4.439, 1.45, 15.676], [5.948, 9.185, 15.493], [8.864, 3.892, 15.615], [2.274, 3.755, 15.462], [-0.594, 8.562, 15.686], [6.623, 6.13, 15.566], [9.535, 1.155, 15.419], [4.943, 4.064, 16.508], [2.086, 9.13, 16.518], [-2.34, 6.544, 16.604], [0.615, 1.686, 16.54], [4.2, 7.152, 16.479], [7.045, 1.966, 16.339], [-3.063, 9.48, 16.567], [-0.142, 4.699, 16.598], [3.109, 2.095, 18.034], [0.289, 7.093, 18.033], [7.438, 4.558, 17.986], [4.559, 9.606, 18.028], [2.713, 5.221, 17.972], [5.584, 0.143, 18.078], [6.968, 7.681, 18.126], [9.95, 2.668, 18.07], [2.516, 7.496, 18.162], [5.364, 2.4, 18.07], [-4.765, 9.987, 18.09], [-1.88, 4.93, 18.197], [5.574, 5.912, 17.863], [8.478, 0.982, 17.831], [-1.626, 8.382, 17.975], [1.284, 3.469, 17.882], [4.416, 7.095, 19.494], [7.268, 2.126, 19.453], [-2.867, 9.614, 19.506], [0.086, 4.639, 19.498], [5.046, 4.238, 19.414], [2.159, 9.322, 19.466], [-2.188, 6.765, 19.528], [0.739, 1.766, 19.497], [2.542, 3.655, 20.478], [-0.366, 8.67, 20.53], [6.82, 6.109, 20.57], [9.733, 1.177, 20.52], [1.812, 6.713, 20.51], [4.646, 1.642, 20.511], [6.058, 9.163, 20.577], [8.966, 4.18, 20.531], [3.553, 8.661, 21.926], [6.312, 3.605, 21.971], [2.093, 1.207, 22.004], [-0.763, 6.181, 21.932], [3.996, 5.504, 21.995], [6.827, 0.605, 22.052], [-3.29, 8.078, 21.997], [-0.354, 3.103, 21.971], [4.096, 3.187, 22.192], [1.336, 8.327, 22.15], [-2.979, 5.801, 22.158], [-0.13, 0.805, 22.158], [1.089, 4.851, 21.759], [-1.852, 9.814, 21.834], [5.396, 7.297, 21.902], [8.215, 2.351, 21.752], [1.674, 6.463, 23.409], [4.486, 1.378, 23.538], [5.795, 8.987, 23.59], [8.616, 3.944, 23.542], [2.162, 3.676, 23.471], [-0.608, 8.634, 23.438], [6.595, 6.027, 23.467], [9.433, 1.222, 23.384], [4.822, 3.929, 24.512], [2.142, 9.086, 24.46], [-2.351, 6.549, 24.414], [0.429, 1.604, 24.511], [4.246, 6.888, 24.541], [7.013, 1.952, 24.663], [-3.142, 9.496, 24.415], [-0.384, 4.588, 24.389]]}}], "notes_on_the_results": {"notes": ["in its cell the two crystals have mixed, so the interface isn't abrupt: the barrier there is that of the mixed layer found, and not of the contact's own crystal and face, and the interface energy includes the heat of that reaction, as far as this thin cell and short search let it go", "the search could add or remove atoms at the chemical potentials given, as if from a reservoir, and the interface energy includes what that gained; had the two crystals been their only source, with pure elements left over, the same cells would give 0.41 J/m², or less if those elements reacted in turn"]}, "run_times": ["structure search with the learned potential PET-MAD (274 atoms): 1,920 s on 16 vCPUs (AMD EPYC).", "r²SCAN relaxation in our DFT code (274 atoms): 636 s on 60 vCPUs (Intel Xeon).", "r²SCAN single point in our DFT code (274 atoms): 2,943 s on 60 vCPUs (Intel Xeon)."]}